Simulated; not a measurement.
{"property": "binding energies and charge levels of a defect pair", "host": "litharge-type SnO", "formula": "SnO", "space_group": "P4/nmm", "defect": "a vacancy of Sn next to an interstitial H", "symbol": "v_Sn–H_i", "method": "The defects' values and the gaps are calculated by DFT, and not measured. The main ones are the hybrid HSE06's, with r²SCAN's beside them where those were obtained. The program is the DFT code, a plane-wave PAW code, at 420 eV, with one mean-value k-point in each supercell. In every functional the cell is held at r²SCAN's lattice, and the host's sites and the distances between them are r²SCAN's. At each charge r²SCAN relaxed many starts in the small cell (sites, bonds made or broken, spins and random moves), and the best of those in the main cell. HSE06 then relaxed the best few at the charges that might be stable, with further starts where a carrier might settle on one atom. Charged cells have Kumagai and Oba's correction (Phys. Rev. B 89, 195205), by our own code, with the static permittivity. Band edges are the perfect crystal's in the same functional, a hybrid's from a coarse mesh plus r²SCAN's change to a fine one, and they aren't shifted to the measured gap. As a check of the size, r²SCAN's lowest structures were relaxed again in the large cell. There is no spin–orbit coupling, dispersion term or vibrational energy. Each run's spin is collinear and fixed. Open shells with no net spin were tried only on dangling bonds in a covalent crystal, or where some moments had turned over by themselves. Holes on separate anions were mostly tried only with parallel spins, so their net spin is undecided.", "known_error": "Against 60 measured levels of pairs, most of them in Si and none a deep one in an oxide, this method's HSE06 missed by 0.09 eV on average and by at most 0.42, so close levels or spins may be in the wrong order, and 14 of the 60 came out metastable or at or beyond a band's edge. Against 18 measured binding energies HSE06 missed by 0.21 eV on average and by at most 0.74, nearly always binding too strongly. Other functionals' values weren't checked against measurements. Levels in wide-gap oxides and nitrides are probably less sure, since they move with the share of exact exchange. The large cell moved about 95% of r²SCAN's levels and bindings by 0.09 eV or less, though it tends to move a layered host's further. Searching 61 defects again, with three times the random moves, found a lower state in HSE06 for 5 of them, by 0.2 to 0.5 eV, and at 7 of 183 stable charges.", "definitions": "The two parts are nearest neighbours of their kinds of site, and an interstitial lies beside its partner or on an atom beside it. A binding energy is the separate parts' energy less the pair's, so it's positive where they attract. At a fixed charge the parts share it in the cheapest way that their counted states allow, which may leave a hole (h⁺) or an electron (e⁻) to the crystal. At a given Fermi level each has its own stable charge, and electrons come and go at that level. A neutral defect is the lowest of its neutral state and its charged ones with their carriers given to the crystal, at the band's edge or self-trapped. Each charge has the lowest sites, shape and spin that were found for it, so a level may join states on unlike sites. Levels are thermodynamic. Stable charges, structures and unlabelled values are HSE06's. A level at or just beyond an edge is of a localised state, and may lie inside the real gap, above all where HSE06's is too narrow. Another functional's values are for the same charges, from its own valence band, and may lie outside its own gap. They're left out where no such state was obtained in it, or its lowest isn't counted. A state isn't counted if a carrier has over 30% of its weight spread on the far half of the atoms, so shallow, hydrogen-like levels are missing, and such a donor or acceptor shows as charged across the gap. Nor is one in which the host breaks down at an extreme charge, by joining its anions with more holes than the parts bring or by further atoms leaving their sites, though most that have a milder charge's shape do count, as do most pairs with v_O at +2. Such states weren't searched in full. A state's energy is its cell's less the perfect cell's, with its electrons exchanged at the valence band's top and no reservoir for its atoms. Its nearest atoms are in Å from its middle. An atom's moment is the spin in its share of the cell, which can be a neighbour's dangling bond's. A small v is a vacancy.", "notes_with_values_in_HSE06_unless_they_name_another_method": [], "band_gap_eV": {"HSE06": 0.61, "r2SCAN": 0.37}, "binding_energies": {"at_fixed_charge": [{"reaction": "v_Sn(-2) + H_i(+1) → v_Sn–H_i(-1)", "binding_eV": {"HSE06": 1.7, "r2SCAN": 1.72, "r2SCAN_in_the_large_cell": 1.67}}], "by_fermi_level_in_HSE06": [{"fermi_level": "the valence band's top", "reaction": "v_Sn(-2) + H_i(+1) → v_Sn–H_i(-1)", "binding_eV": {"HSE06": 1.7}}, {"fermi_level": "mid-gap", "reaction": "v_Sn(-2) + H_i(+1) → v_Sn–H_i(-1)", "binding_eV": {"HSE06": 1.7}}, {"fermi_level": "the conduction band's bottom", "reaction": "v_Sn(-2) + H_i(+1) → v_Sn–H_i(-1)", "binding_eV": {"HSE06": 1.7}}], "between_neutral_defects_in_HSE06": {"binding_eV": {"HSE06": 2.31}, "with_their_carriers_in_the_crystal": ["v_Sn–H_i(-1)", "v_Sn(-2)", "H_i(+1)"]}}, "stable_charges_in_HSE06": [-1], "charge_transition_levels": [], "parts_alone": {"v_Sn": {"stable_charges_in_HSE06": [-2], "charge_transition_levels": []}, "H_i": {"stable_charges_in_HSE06": [1], "charge_transition_levels": [], "levels_at_or_just_beyond_an_edge_in_HSE06": [{"transition": "(+1/-1)", "above_valence_band_eV": {"HSE06": 0.71, "r2SCAN": 0.43, "r2SCAN_in_the_large_cell": 0.43}, "below_conduction_band_in_HSE06_eV": -0.1}]}}, "states": [{"method": "HSE06", "charge": -1, "stable_for_fermi_levels_eV": [0.0, 0.61], "net_spin_μB": 0, "structure": "One H lies between the sites, with 1 O at 0.97 Å. A 4-fold site of Sn is empty, 1.15 Å from the H.", "energy_eV": {"HSE06": 6013.099}, "of_which_Kumagai_Oba_correction_eV": 0.268, "nearest_atoms": ["H 0.00 0.46 0.34", "O -0.01 1.32 0.79", "O 2.11 -0.48 0.93", "O -2.13 -0.48 0.92", "O 0.02 -2.56 0.97", "Sn 1.96 1.35 1.97", "Sn -1.98 1.37 1.95", "Sn 0.00 3.33 -0.40"]}], "search": {"charges_tried": [-3, -2, -1, 0, 1], "r2SCAN_relaxations_in_the_small_cell": 325, "r2SCAN_relaxations_in_the_main_cell": 20, "HSE06_relaxations": 1}, "host_crystal": {"lattice": "relaxed in r²SCAN", "primitive_cell_Å": ["3.8076 0.0000 0.0000", "0.0000 3.8076 0.0000", "0.0000 0.0000 4.9395"], "atoms_Å": ["Sn 0.9519 0.9519 1.1471", "Sn 2.8557 2.8557 3.7924", "O 2.8557 0.9519 0.0000", "O 0.9519 2.8557 0.0000"], "static_permittivity_in_r2SCAN_xx_yy_zz": [20.8, 20.8, 11.6], "supercells": {"small": {"atoms": 72, "nearest_image_Å": 11.3}, "main": {"atoms": 120, "nearest_image_Å": 13, "matrix": [[-1, -2, 2], [2, 1, 2], [-2, 3, 0]], "k_point": [0.23, -0.23, -0.25]}, "large": {"atoms": 240, "nearest_image_Å": 17}}}, "run_times": ["search of many r²SCAN relaxations, four at a time, in the small cell, 9 runs (71 to 73 atoms): 1,383 to 2,181 s each on 16 vCPUs (AMD EPYC).", "r²SCAN relaxation, in the main cell, 21 runs: 53 to 252 s each on 8 vCPUs (AMD EPYC, Intel Xeon).", "HSE06 band edges, in the primitive cell (4 atoms): 7 s on 32 vCPUs (AMD EPYC).", "r²SCAN band edges, in the primitive cell, 2 runs (4 atoms): 6 to 8 s each on 32 vCPUs (AMD EPYC).", "HSE06 relaxation, in the main cell, 2 runs: 6 to 7 s each on one H100.", "r²SCAN relaxation, in the large cell, 2 runs: 5 to 7 s each on one H100."]}